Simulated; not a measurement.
{"formula": "ZnC2O4", "space_group": "P2_1/c", "property": "point defect", "of": {"defect": "C vacancy"}, "method": {"name": "HSE06 supercell at one k-point, with the atoms held where r²SCAN left them after a search in PBEsol, and corrected for its size", "program": "VASP 6.6.1, with our DFT code for the band gap and the permittivities, and pydefect 0.10.1 for the correction"}, "notes": ["Charges from +2 to −2 were calculated, in a supercell of 84 atoms whose images lie 10.2 Å apart. There, at one mean-value k-point, away from Γ, VASP relaxed 15 defect structures with PBEsol, and then, with r²SCAN, the best at each charge that the defect held. A relaxation stops, often at its first step in the second functional, once it is predicted to gain under 4 meV more in the first or 8 meV in the second, and that gain is counted. One that runs out of steps may have up to 50 meV left. The size correction (after Kumagai and Oba) uses a static permittivity of 7 to 24 by axis.", "Only the nearest neighbours are listed, so longer bonds may be left out.", "The remaining notes are on the crystal's structure and ground state.", "The gap in r²SCAN is typically 20 to 30% too narrow, by our tests."], "caution": "Some of these results are doubtful; see the notes after them.", "values": {"host_band_gap_eV": 5.18, "stable_charges": null, "transition_levels": [{"charges": "+1/0", "above_valence_band_eV": 1.25, "below_conduction_band_eV": 3.93}, {"charges": "0/-1", "above_valence_band_eV": 3.05, "below_conduction_band_eV": 2.13}, {"charges": "-1/-2", "above_valence_band_eV": 3.12, "below_conduction_band_eV": 2.06}]}, "structure": {"cell": {"a": 5.331, "b": 5.118, "c": 6.132, "beta": 119.68}, "sites": [["Zn", "2a", 0, 0, 0], ["C", "4e", 0.4554, 0.1182, 0.9101], ["O", "4e", 0.2015, 0.2029, 0.8223], ["O", "4e", 0.3574, 0.7099, 0.6351]], "relaxed_in": "r²SCAN", "starting_structure": "a calculated one from the Materials Project"}, "ground_state": {"method": "r²SCAN", "program": "our DFT code", "energy_above_hull_meV_per_atom": 81, "magnetic_order": "none"}, "notes_on_the_results": {"notes": ["VASP then ran HSE06 on four of the defect's structures and on the perfect cell, with the atoms held. Those are the states that were stable in r²SCAN or might become so, and the hybrid hasn't tested any other charge. The valence-band top is the perfect cell's highest level, moved by r²SCAN's step from its k-point to the true top, and the gap of 5.2 eV is HSE06's by our DFT code.", "The study in r²SCAN has these doubts. A separate search, for the crystal's doping limits, found this defect lower, with a formation energy at the valence-band top of 17.36 eV at a charge of −4. So which charges are stable isn't settled, nor is any level or energy that this undercuts. The hybrid ran only on its structures, so a level beside a charge of −4 isn't settled here either.", "As the Fermi level rises through the gap, the defect's charge seems to go from +1 to 0, then −1, then −2. (+1/0) lies 1.25 eV above the valence-band top and 3.93 eV below the conduction-band bottom. (0/−1) lies 3.05 eV above the valence-band top and 2.13 eV below the conduction-band bottom. (−1/−2) lies 3.12 eV above the valence-band top and 2.06 eV below the conduction-band bottom.", "Counting from the valence-band top, the study from r²SCAN's energies, in the same gap, has (+1/0) at 1.26 eV; (0/−1) at 2.81 eV; (−1/−2) at 3.13 eV.", "At a charge of 0, one O atom nearby moves 1.2 Å, into the empty site, and then has 1 C at 1.35 Å and 1 O at 1.46 Å. At a charge of −1, with one unpaired electron and 88% of the atoms' spin on one O, one O atom nearby moves 1.0 Å, and then has 1 C at 1.29 Å. At a charge of +1, with one unpaired electron and 94% of the atoms' spin on two O, one O atom nearby moves 1.2 Å, into the empty site, and then has 1 O at 1.32 Å and 1 C at 1.49 Å. At a charge of −2, one O atom nearby moves 1.3 Å away from the site, and then has 3 Zn at 1.84 to 1.96 Å, while one other O atom moves 0.9 Å, and one C and one O have formed a bond of 1.30 Å.", "The charge −1 is stable by only 0.04 eV, which is within this method's error, so it may not be stable at all. HSE06 often makes so wide a gap too narrow, by a few tenths of an eV or, in the widest, by over 2 eV, so levels may lie further from one edge or both than is given, and one just inside the true gap may be missed."], "on_the_method": {"known_error": "This sort of defect wasn't checked systematically, but donors' levels deeper than 0.1 eV were 0.3 eV from measured ones on average, and anion vacancies' 0.5 eV."}}, "run_times": {"this_property": ["Our DFT code, r²SCAN single point (14 atoms, 72 k-points): 7 s on 4 vCPUs (AMD EPYC).", "Our DFT code, HSE06 single point with band energies (14 atoms, 36 k-points, bands at 1 k-point): 26 s on 16 vCPUs (AMD EPYC).", "Our DFT code, r²SCAN single point with band energies (14 atoms, 144 k-points, bands at 4 k-points): 10 s on 4 vCPUs (AMD EPYC).", "Our DFT code, r²SCAN DFPT Γ-point phonons, permittivity and Born charges with their ground state (14 atoms, 72 k-points, further k-points of its own for the field's response): 23 s on 16 vCPUs (AMD EPYC).", "pydefect, finite-size charge corrections, 19 runs: 2 to 4 s each on 4 vCPUs, summing to 46 s.", "Its runs, timed or not, include those on the perfect crystal, and the semilocal search for the defect's structures."]}}